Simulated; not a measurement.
{"film": "ZrAl3", "face": "D0₂₃-ZrAl₃(110)", "precursor": "ZrCl4", "co_reactants": ["Al(CH3)2Cl", "H2"], "about": "A calculated cycle of thermal atomic layer deposition (ALD), in growth on one face of the film itself, so it says nothing of nucleation on another material. Its values are calculated, and use a measurement only where they say so. The precursor and the process may never have been tried, and volatility wasn't calculated. * marks an adsorbed species, (g) a gas and (s) a solid. Formulas show which atoms are joined, and no multiple bonds.", "caveat": "In rev-vdW-DF2's tests of this slab with Cl, CO and an adatom, a finer k-mesh than the energies' moved an energy of adsorption by up to 0.03 eV (1.9%), a wider cell (where the site was the same) by 0.01 eV (0.7%), and more held layers by 0.05 eV (3.6%), where the percentages are of those energies' mean size. The film is taken to be this form of the crystal, though it may grow in another, or be amorphous.", "series": ["Thermal ALD on D0₂₃-ZrAl₃(110) with Al(CH3)2Cl and then H2, in which the metal's precursor changes", "Thermal ALD on D0₂₃-ZrAl₃(110) from ZrCl4, in which the co-reactant changes", "Thermal ALD from ZrCl4 and Al(CH3)2Cl and then H2, in which the film or its face changes"], "conditions": "ZrCl4 at 10 Pa for 2 s, then Al(CH3)2Cl at 100 Pa for 10 s, then H2 at 100 Pa for 10 s, each followed by 5 s in vacuum. Single Al(CH3)2Cl units are in equilibrium with larger molecules, which are taken to land as such units with no barrier.", "method": {"slab": "The slab was cut from the crystal at rev-vdW-DF2's lattice (a = 4.007, c = 17.296 Å), and is 8.6 Å thick, with its lowest 57% of atoms held and Al outermost. In rev-vdW-DF2 it had the lowest surface energy of 26 endings of 5 low-index faces that aren't polar, each in its smallest cell, at chemical potentials midway between those of the film's equilibria with its two neighbouring solids.", "dft": "Plane-wave PAW DFT in our DFT code. Each adsorbed fragment and each step was calculated alone on a slab about 11 to 14 Å wide. Learned potentials proposed poses and paths, and rev-vdW-DF2 gave the structures and the adsorbates' harmonic vibrations. r²SCAN+rVV10, optB88-vdW and RPBE are single points on those. optB88-vdW is close kin to rev-vdW-DF2, so their agreement shows little. RPBE has no dispersion, and can leave a molecule unbound on those structures, which acts as a false barrier to its landing, so its kinetics means little for bulky precursors.", "network": "The steps were listed by rule: the loss of each ligand, the scissions of small fragments, chosen transfers of H and of ligands, and the ways to volatile products. A step outside that list may be faster. A metal complex or silane that any of our cycles doses is taken only in the pose in which it lands, even where a step makes it on the face. Some have a form that is lower by 0.2 to about 2 eV, so such a step can be far too slow. No step here joins C* to C2*, which can matter. The co-reactant by itself runs on all this cycle's steps, which depend on the precursor's ligands, so its own deposit, and whether growth counts as self-limited, can differ greatly between cycles on one face.", "rates": "Harmonic transition-state theory, on the adsorbates' own modes less a saddle's lowest, with those under 50 cm⁻¹ raised to that, and ideal gases with their full entropy. There's no tunnelling, and equivalent paths count once. Diffusion and a molecule's landing in its adsorbed state are assumed to have no barrier. An atom joins or leaves a solid, with no barrier, as a bare adatom. On a flat face a lone one usually lies well above the solid, so the last ligand may leave more easily at a real step or island. A metal atom can also do so with one of the face's O, as at a kink, and in a further run with one halogen. Either can give etching, which may or may not be real. Where DFT's layers of a compound film's own elements, or of Al or Zn, gather into islands, atoms also pass straight between those and the solids, which can speed etching as well as growth, though a step's values are a lone adatom's. Other atoms first have to leave theirs.", "simulation": "Our own mean-field rate equations, with 15 sites a nm² and nothing fitted to measurements, ran from the clean face for up to 100 cycles. Residues can go on building up for thousands, so even a growth that isn't marked as still changing may later fall, or stop. By-products never return, one with a metal, Si or B but no C or H leaves no faster than its vapour pressure in that functional allows (where it isn't also a reactant, and the calculated solids and 100 Pa of O2 can make it up; RPBE's is often many powers of ten above the others', and can give false etching), and the face keeps its structure. In a cycle, residues stay on top and block the face, and a solid that their chemical potentials favour is only noted. The precursor was also run by itself, on the steps that all its cycles on this face share, and once more with its metal's carbides, nitrides, oxides and phosphides free to grow and one atomic layer of the film within reach. Any carbon of its own can also become graphite, with no barrier, in a third such run, and in no other. In those three its own O, and its N except on a nitride, are crowded as its other fragments are. No other solid has a surface of its own, so the model can miss the growth of an oxide that ends a real window. The cycles ended sooner only where they repeated exactly, or were very slow to integrate. Any others are marked as still changing if their deposit varied by over 5% plus 0.005 atoms a nm² in the last 30, unless they swing. A swing's mean can depend on the time steps. The metal and each calculated compound of the film's two elements can grow, with no barrier to nucleation or to mixing, though a bare metal atom reaches a compound only through its pure solid, and one atomic layer of the earlier film can react in each cycle, or in the whole of a reactant's run by itself. Many windows rest on that depth. Bare foreign adatoms that are under 1e-20 a site name no solid, unless the face also holds islands of them, or bare carbon chains.", "crowding": "A fragment's binding weakens as in DFT's layers of it, or of one with the same two or more atoms other than H, and steeply beyond the densest, which a small cell can make too sharp for a large ligand. Any other, and NH3, is raised by the layer's spreading pressure times its van der Waals footprint, and if it's volatile by at most its binding. Any attraction in DFT's layers is left out, unless single atoms gather into islands. A gas with a calculated vapour pressure counts as volatile above 1e-4 Pa, a sharp switch that can itself start or stop the growth. Only this cycle's own layers lend their curves, so another cycle on this face may crowd the same fragment differently. A molecule that may lie on top of the layer takes almost no room, so one that evaporates slowly can pile up past a layer. A metal complex's saddle is raised as its reactants are, and any other by the mean of its two sides. There are no hydrogen bonds between unlike species, so NH3 and H2O are hindered too much. In 5678 of our rev-vdW-DF2 calculations of a fragment or a saddle in a layer of another, made after this rule was chosen, the mean rise was 0.52 eV, and 0.80 eV by this rule, whose mean error was 0.50 eV (77% of the rises' mean size). 40% of those layers were of O, CO, Cl or F, and 75% on pure metals. A full layer can jam, since a step's products need their whole size in it, which can give a false lack of growth. Growth can be very sensitive to those sizes: making one residue 7% smaller cut one cycle's a hundredfold, and giving fragments that differ only in H their own sizes, in place of one, moved some onsets by over 200 K, in several functionals alike. The model also assumes that H crowds only H, that bare metal atoms crowd only each other, that a co-reactant's own O, N, halogen, Si, B, Al or Zn species crowd only each other (but for O beside a halide or oxide precursor), and that all the rest crowd each other. In DFT's layers those groups do crowd each other. The assumption stands in for a real layer's defects and for reactions on top of it, so the groups' amounts can add up to more than a real face holds. One further run has a single group."}, "checks_against_measurements": ["This model missed our pass mark against published processes (70% of each outcome right, and temperatures within 50 K, better than guessing their median and 75% in order). So did an earlier version, whose cases guided its changes. It ran at its own doses, on flat faces, and is fitted to no case, but wasn't built blind to any. Growth counted, self-limited or not, at any temperature that the paper tried, unless one foreign solid stayed favoured. The figures are rev-vdW-DF2's. Its new cases are too few for a pass. Of 6 processes that grew the metal, it grew it in 3, but all of those are just old cases with one more dose. In 6 that grew an oxide or a nitride, it grew no metal, but nothing else either. For 7 precursors, its temperatures of decomposition were a mean 219 K from the published ones (42% of the absolute temperature; +162 K with its sign), or 120 K (23%; +40 K) if their carbon can become graphite, against 85 K for guessing their median. Many of the published ones are only upper bounds, and one is disputed. On the old cases, which are no test of the changes, it grew the metal in 19 of the 24 that did (RPBE in 4, and rev-vdW-DF2 in 2 if every adsorbate crowds every other), and wrongly in 3 of the 11 that didn't. It was off by 78 K (16%; +58 K) in 18 lowest reported temperatures of growth, against 47 K for guessing, and by 267 K (50%; +255 K) in 8 of decomposition, or 126 K (24%; +37 K) with graphite, against 86 K. Temperatures outside 50 to 650 °C count as those ends, and without graphite 9 of the 15 precursors didn't decompose below 650 °C. Most of the processes that grew the metal burn the ligands of Ru, Rh or Ir, and none confirms the model's growth from a chloride, or of a silicide or an aluminide.", "The model also missed our pass mark on published processes for Co, Cu, Ni, Pt, W and four nitrides, with no silicide or aluminide among them. They were listed beforehand, but the model was then changed after runs on closely related cycles, and a few weren't calculated. In rev-vdW-DF2 it grew the metal in 13 of 15 that did (7 if every adsorbate crowds every other, and 4 in RPBE), though two of those were only a Cu precursor's own decomposition. The count stayed at 13 until more of nitrogen's steps were added, which made it 14, but that came after these results had been seen, so the gain is no test. It grew the metal in just 2 of 12 more that had been set aside as poorer tests. It grew a conducting nitride in 2 of 10 that did, and only from 450 °C. Of 28 that gave an oxide, another nitride or nothing, it wrongly grew the conductor in 11 (4 with that crowding), and nothing in 14. With O₂ or O₃ as the only co-reactant, all 12 processes of Co, Cu, Ni and W really gave oxides, but it gave the metal in 7. It was off by a mean 122 K (23% of the absolute temperature; +89 K with its sign) in 11 lowest reported temperatures of growth, most of all on the nitrides, against 79 K for guessing their median. In 11 temperatures of decomposition, many only bounds and none on Cu or Ni, it was off by 264 K (51%; +264 K), or 135 K (26%; +84 K) with graphite, against 66 K. Those figures count as 650 °C the 2 that didn't grow below that, and the 7 that didn't decompose (1 with graphite).", "Against the tabulated enthalpies of 26 whole reactions of 12 precursors (halides, carbonyls and RuO₄), for each molecule of precursor, the mean absolute error was 1.57 eV (47% of the mean size) in rev-vdW-DF2, 1.59 (47%) in r²SCAN+rVV10, 1.94 (57%) in optB88-vdW and 1.76 (52%) in RPBE. Every one was too far uphill in every method, so the methods' spread doesn't show this error. VASP repeated three of them in all but RPBE, and was a further 0.05 to 0.36 eV uphill (2% to 13% of the error). In rev-vdW-DF2, 93 differences between them of over 0.3 eV (5.1 on average) were 15% off, and 95% had the right sign. So rev-vdW-DF2 missed our pass mark (0.5 eV and 15%). For 3 that burn two precursors' ligands, the mean absolute error was 5.53 eV (8.9% of the mean size) in rev-vdW-DF2, 4.46 (7.1%) in r²SCAN+rVV10, 5.67 (9.1%) in optB88-vdW and 4.88 (7.8%) in RPBE. So rev-vdW-DF2 missed our pass mark (the same).", "Against 15 barriers of small molecules on Ru, Rh, Ir and NiAl, derived from measurements (three are those of functionals that match molecular beams, one of them RPBE), the mean absolute error was 0.41 eV (46% of the mean size) in rev-vdW-DF2, 0.50 (55%) in r²SCAN+rVV10, 0.35 (39%) in optB88-vdW and 0.16 (18%) in RPBE. On average rev-vdW-DF2 put the 7 from the gas 0.56 eV (77%) too low, the 5 splittings on the surface 0.29 eV (31%) too low and the 3 recombinations 0.28 eV (22%) too high. In rev-vdW-DF2, 29 differences between them of over 0.2 eV (0.87 on average) were 58% off, and 86% had the right sign. So rev-vdW-DF2 missed our pass mark (0.2 eV and 25%, with differences under 50% off and 85% right in sign). RPBE met it. Trends between faces are barely tested. No measured case had a halogen, a precursor or a large ligand, or was on Mo or a silicide.", "Against 9 binding energies of H, O and small molecules on Ru, Rh and Ir, derived from measurements, the mean absolute error was 0.33 eV (29% of the mean size) in rev-vdW-DF2, 0.49 (43%) in r²SCAN+rVV10, 0.33 (29%) in optB88-vdW and 0.29 (25%) in RPBE. In rev-vdW-DF2, all of them were too strong. RPBE's error is mostly that of NH₃ and two alkanes, which it binds too weakly or not at all. In rev-vdW-DF2, 7 differences between them of over 0.2 eV (0.61 on average) were 25% off, and 100% had the right sign. So rev-vdW-DF2 missed our pass mark (0.2 eV and 25%, with differences under 50% off and 85% right in sign). Trends between faces are barely tested. No measured case had a halogen, a precursor or a large ligand, or was on Mo or a compound."], "this_network": {"fragments": 47, "steps": {"with a saddle": 71, "with no saddle on their lowest proposed path": 2, "with an estimated top": 1, "dropped, since a fragment of theirs falls apart by itself": 1}, "layers": 11}, "how_steps_are_given": "Each functional's list is the reaction energy and the barrier (electronic, in eV), and log10 of the rate constant per second at 200, 300 and 400 °C. All are for the bare face, and count from reactants that lie apart, so crowding changes them. A rate is the constant times each reactant's coverage, and a landing's is for one site at its dose's pressure. The bonds and the prefactor are rev-vdW-DF2's, and the prefactor goes with the electronic barrier at 300 °C. The lists of fastest steps rank only scissions, chosen transfers and desorption, and not additions or most other reverse steps, which may be faster.", "cycle": {"simulation": "rev-vdW-DF2's at 375 °C", "outcome": "self-limited growth, with solid ZrC favoured; a dose converts or removes nearly all of the main solid within reach, so the amounts may depend on that assumed depth", "its last cycle's balance for each Zr atom, to two figures, without traces but with side reactions, which an endless supply of gas can make huge": "ZrCl4(g) + 1200 [Al(CH3)2Cl]2(g) + 2e+06 Al(CH3)2Cl(g) → 0.03 ZrAl2(s) + 0.96 ZrAl3(s) + 980000 Al(CH3)3(g) + 56 AlH(CH3)2(g) + 980000 Al(CH3)Cl2(g) + 1000 AlCl3(g) + 3.5 AlHCl2(g) + 51 AlCl(g) + 1.4 C2H4(g) + 83 C2H2(g) + 140 H2(g) + 5.5 CH3(g) + 0.85 CH4(g)", "route": "One closed route along that cycle's net flows, for one unit of ZrAl3. Others run beside it, so its net reaction needn't be the balance. On balance this route takes up no H2.", "net": {"reaction": "ZrCl4(g) + 13/4 [Al(CH3)2Cl]2(g) → ZrAl3(s) + 7/2 AlCl3(g) + 13/2 C2H2(g) + 13 H2(g)", "electronic energy, and free energy at 200, 300 and 400 °C with each gas at 1 bar, in eV": {"rev-vdW-DF2": [25.51, 11.81, 9.53, 7.24], "r²SCAN+rVV10": [27.88, 14.17, 11.89, 9.6], "optB88-vdW": [25.9, 12.19, 9.91, 7.62], "RPBE": [24.37, 10.66, 8.38, 6.09]}, "agreement": "The functionals agree on the sign at 300 °C, where they differ by up to 3.51 eV, or 35% of its mean size."}, "doses": [{"dose": "ZrCl4", "sum": "10/3 ZrAl3(s) + ZrCl4(g) → 13/3 ZrAl2(s) + 4/3 AlCl3(g)", "steps": [{"step": "ZrCl4(g) → ZrCl4*", "rev-vdW-DF2": [-2.44, 0.0, 3.7, 3.7, 3.6], "r²SCAN+rVV10": [-2.6, 0.0, 3.7, 3.7, 3.6], "optB88-vdW": [-2.44, 0.0, 3.7, 3.7, 3.6], "RPBE": [-1.11, 0.0, 3.7, 3.7, 3.6]}, {"step": "ZrCl4* → ZrCl3* + Cl*", "rev-vdW-DF2": [0.47, 0.97, 3.2, 5.0, 6.2], "r²SCAN+rVV10": [0.55, 1.13, 1.5, 3.6, 5.1], "optB88-vdW": [0.49, 0.95, 3.4, 5.1, 6.4], "RPBE": [0.35, 0.81, 4.9, 6.4, 7.5], "bonds_at_the_saddle": "Zr–Cl 5.70 Å", "log10_prefactor": 13.5}, {"step": "ZrCl3* → ZrCl2* + Cl*", "rev-vdW-DF2": [-0.16, 0.39, 8.4, 9.1, 9.6], "r²SCAN+rVV10": [-0.21, 0.43, 8.0, 8.8, 9.3], "optB88-vdW": [-0.16, 0.39, 8.4, 9.2, 9.7], "RPBE": [-0.35, 0.36, 8.7, 9.4, 9.8], "bonds_at_the_saddle": "Zr–Cl 3.37 Å", "log10_prefactor": 12.5}, {"step": "ZrCl2* → ZrCl* + Cl*", "rev-vdW-DF2": [0.1, 0.7, 5.1, 6.4, 7.3], "r²SCAN+rVV10": [0.11, 0.77, 4.4, 5.8, 6.8], "optB88-vdW": [0.1, 0.69, 5.2, 6.5, 7.4], "RPBE": [0.0, 0.65, 5.7, 6.9, 7.7], "bonds_at_the_saddle": "Zr–Cl 3.36 Å", "log10_prefactor": 12.6}, {"step": "ZrCl* → Zr* + Cl*", "rev-vdW-DF2": [0.76, 1.24, -0.8, 1.5, 3.1], "r²SCAN+rVV10": [0.78, 1.34, -1.9, 0.6, 2.3], "optB88-vdW": [0.79, 1.25, -0.9, 1.4, 3.0], "RPBE": [0.86, 1.34, -1.9, 0.6, 2.4], "bonds_at_the_saddle": "Zr–Cl 3.53 Å", "log10_prefactor": 12.4}, {"step": "Zr* → Zr(s)", "reaction_energy_eV": {"rev-vdW-DF2": -0.55, "r²SCAN+rVV10": -0.43, "optB88-vdW": -0.56, "RPBE": -0.34}}, {"step": "ZrAl3(s) → ZrAl2(s) + Al*", "times": "10/3", "reaction_energy_eV": {"rev-vdW-DF2": 0.38, "r²SCAN+rVV10": 0.33, "optB88-vdW": 0.37, "RPBE": 0.32}}, {"step": "1/2 Zr(s) + Al* → 1/2 ZrAl2(s)", "times": "2", "reaction_energy_eV": {"rev-vdW-DF2": -0.83, "r²SCAN+rVV10": -0.98, "optB88-vdW": -0.8, "RPBE": -0.8}}, {"step": "Al* + Cl* → AlCl*", "times": "4/3", "rev-vdW-DF2": [0.34, 0.62, 6.2, 7.3, 8.1], "r²SCAN+rVV10": [0.29, 0.7, 5.2, 6.5, 7.5], "optB88-vdW": [0.33, 0.59, 6.4, 7.5, 8.3], "RPBE": [0.24, 0.61, 6.2, 7.4, 8.2], "bonds_at_the_saddle": "Al–Cl 2.81 Å", "log10_prefactor": 12.7}, {"step": "AlCl* + Cl* → AlCl2*", "times": "4/3", "rev-vdW-DF2": [-0.1, 0.17, 10.8, 11.2, 11.4], "r²SCAN+rVV10": [-0.02, 0.27, 9.8, 10.3, 10.6], "optB88-vdW": [-0.12, 0.15, 11.0, 11.3, 11.5], "RPBE": [-0.02, 0.21, 10.3, 10.8, 11.0], "bonds_at_the_saddle": "Al–Cl 3.08 Å", "log10_prefactor": 12.6}, {"step": "AlCl2* + Cl* → AlCl3*", "times": "4/3", "rev-vdW-DF2": [0.02, 0.16, 10.7, 11.0, 11.2], "r²SCAN+rVV10": [-0.03, 0.16, 10.6, 10.9, 11.1], "optB88-vdW": [-0.02, 0.15, 10.8, 11.1, 11.3], "RPBE": [0.08, 0.23, 9.9, 10.3, 10.6], "bonds_at_the_saddle": "Al–Cl 2.97 Å", "log10_prefactor": 12.4}, {"step": "AlCl3* → AlCl3(g)", "times": "4/3", "rev-vdW-DF2": [2.21, 2.21, -6.4, -2.5, 0.3], "r²SCAN+rVV10": [2.31, 2.31, -7.4, -3.3, -0.4], "optB88-vdW": [2.2, 2.2, -6.2, -2.3, 0.4], "RPBE": [1.38, 1.38, 2.5, 4.9, 6.5], "log10_prefactor": 17.0}]}, {"dose": "Al(CH3)2Cl", "sum": "13/3 ZrAl2(s) + 13/4 [Al(CH3)2Cl]2(g) → 13/3 ZrAl3(s) + 13/6 AlCl3(g) + 13/2 C2H2(g) + 13 H2(g)", "steps": [{"step": "[Al(CH3)2Cl]2(g) → 2 Al(CH3)2Cl*", "times": "13/4", "rev-vdW-DF2": [-1.64, 0.0, 4.4, 2.6, 1.0], "r²SCAN+rVV10": [-1.8, 0.0, 4.7, 3.8, 2.2], "optB88-vdW": [-1.51, 0.0, 4.5, 3.0, 1.4], "RPBE": [-0.26, 0.0, -1.4, -3.3, -4.6]}, {"step": "Al(CH3)2Cl* → Al(CH3)Cl* + CH3*", "times": "13/2", "note": "Its lowest proposed path had no saddle. Any further barrier is the height of a pose on that path over the lowest one.", "rev-vdW-DF2": [-0.04, 0.0, 13.0, 13.1, 13.1], "r²SCAN+rVV10": [0.04, 0.04, 13.0, 13.1, 13.0], "optB88-vdW": [-0.05, 0.0, 13.0, 13.1, 13.1], "RPBE": [-0.2, 0.0, 13.0, 13.1, 13.1], "log10_prefactor": 13.1}, {"step": "Al(CH3)Cl* → AlCl* + CH3*", "times": "13/2", "rev-vdW-DF2": [0.43, 0.43, 8.0, 8.7, 9.2], "r²SCAN+rVV10": [0.41, 0.41, 8.1, 8.8, 9.3], "optB88-vdW": [0.43, 0.43, 7.9, 8.6, 9.1], "RPBE": [0.32, 0.41, 7.9, 8.7, 9.2], "bonds_at_the_saddle": "Al–C 2.50 Å", "log10_prefactor": 12.5}, {"step": "AlCl* → Al* + Cl*", "times": "13/3", "rev-vdW-DF2": [-0.34, 0.27, 9.5, 10.0, 10.3], "r²SCAN+rVV10": [-0.29, 0.42, 7.9, 8.7, 9.2], "optB88-vdW": [-0.33, 0.27, 9.5, 10.0, 10.3], "RPBE": [-0.24, 0.37, 8.5, 9.1, 9.6], "bonds_at_the_saddle": "Al–Cl 2.81 Å", "log10_prefactor": 12.4}, {"step": "ZrAl2(s) + Al* → ZrAl3(s)", "times": "13/3", "reaction_energy_eV": {"rev-vdW-DF2": -0.38, "r²SCAN+rVV10": -0.33, "optB88-vdW": -0.37, "RPBE": -0.32}}, {"step": "AlCl* + Cl* → AlCl2*", "times": "13/6", "values": "as above"}, {"step": "AlCl2* + Cl* → AlCl3*", "times": "13/6", "values": "as above"}, {"step": "AlCl3* → AlCl3(g)", "times": "13/6", "values": "as above"}, {"step": "CH3* → CH2* + H*", "times": "13", "rev-vdW-DF2": [-0.19, 1.27, -0.1, 2.0, 3.5], "r²SCAN+rVV10": [-0.21, 1.28, -0.2, 1.9, 3.4], "optB88-vdW": [-0.19, 1.35, -0.9, 1.3, 2.9], "RPBE": [-0.04, 1.44, -1.8, 0.6, 2.3], "bonds_at_the_saddle": "C–H 1.62 Å", "log10_prefactor": 13.2}, {"step": "CH2* → CH* + H*", "times": "13", "rev-vdW-DF2": [0.4, 1.18, 2.0, 3.9, 5.3], "r²SCAN+rVV10": [0.32, 1.28, 0.9, 3.1, 4.6], "optB88-vdW": [0.4, 1.22, 1.6, 3.6, 5.0], "RPBE": [0.58, 1.36, 0.1, 2.4, 4.0], "bonds_at_the_saddle": "C–H 1.75 Å", "log10_prefactor": 14.3}, {"step": "2 CH* → C2H2*", "times": "13/2", "rev-vdW-DF2": [-0.13, 0.97, 2.0, 3.8, 5.0], "r²SCAN+rVV10": [-0.02, 1.27, -1.2, 1.1, 2.8], "optB88-vdW": [-0.02, 1.03, 1.3, 3.3, 4.6], "RPBE": [-0.18, 0.96, 2.1, 3.9, 5.1], "bonds_at_the_saddle": "C–C 2.19 Å", "log10_prefactor": 12.3}, {"step": "C2H2* → C2H2(g)", "times": "13/2", "rev-vdW-DF2": [2.53, 2.53, -9.3, -4.7, -1.4], "r²SCAN+rVV10": [2.78, 2.78, -12.0, -6.9, -3.3], "optB88-vdW": [2.47, 2.47, -8.7, -4.2, -1.0], "RPBE": [1.86, 1.86, -2.1, 1.2, 3.6], "log10_prefactor": 17.6}, {"step": "2 H* → H2*", "times": "13", "note": "Its top is the highest of several saddles.", "rev-vdW-DF2": [0.5, 1.0, 2.9, 4.7, 6.0], "r²SCAN+rVV10": [0.6, 1.1, 1.8, 3.8, 5.2], "optB88-vdW": [0.48, 1.07, 2.1, 4.1, 5.5], "RPBE": [0.38, 1.03, 2.6, 4.5, 5.8], "bonds_at_the_saddle": "H–H 1.08 Å", "log10_prefactor": 13.5}, {"step": "H2* → H2(g)", "times": "13", "rev-vdW-DF2": [0.06, 0.06, 11.4, 11.4, 11.3], "r²SCAN+rVV10": [0.05, 0.05, 11.5, 11.4, 11.4], "optB88-vdW": [0.07, 0.07, 11.3, 11.3, 11.2], "RPBE": [-0.01, 0.0, 12.1, 11.9, 11.8], "log10_prefactor": 11.9}]}]}, "competing_reactions": {"fastest_steps_of_each_reactant_and_ligand": {"ZrCl4*": [{"step": "ZrCl4* + Al(CH3)2* → Al(CH3)2Cl* + ZrCl3*", "rev-vdW-DF2": [0.45, 0.84, 3.7, 5.3, 6.4], "r²SCAN+rVV10": [0.51, 0.95, 2.6, 4.3, 5.6], "optB88-vdW": [0.44, 0.82, 4.0, 5.5, 6.5], "RPBE": [0.41, 0.94, 2.6, 4.4, 5.6], "bonds_at_the_saddle": "Zr–Cl 3.25 Å, Al–Cl 2.73 Å", "log10_prefactor": 12.7}, {"step": "ZrCl4* → ZrCl3* + Cl*", "values": "as above"}, {"step": "ZrCl4* + Al* → ZrCl3* + AlCl*", "note": "Its top is the highest of several saddles.", "rev-vdW-DF2": [0.82, 1.06, 1.4, 3.3, 4.7], "r²SCAN+rVV10": [0.84, 1.14, 0.4, 2.6, 4.1], "optB88-vdW": [0.82, 1.05, 1.5, 3.4, 4.8], "RPBE": [0.59, 0.99, 2.1, 3.9, 5.2], "bonds_at_the_saddle": "Zr–Cl 3.28 Å, Cl–Al 2.17 Å", "log10_prefactor": 12.6}, {"step": "ZrCl4* → ZrCl4(g)", "rev-vdW-DF2": [2.44, 2.44, -7.7, -3.3, -0.3], "r²SCAN+rVV10": [2.6, 2.6, -9.4, -4.8, -1.6], "optB88-vdW": [2.44, 2.44, -7.7, -3.3, -0.3], "RPBE": [1.11, 1.11, 6.5, 8.4, 9.7], "log10_prefactor": 18.1}], "Al(CH3)2Cl*": [{"step": "Al(CH3)2Cl* → Al(CH3)Cl* + CH3*", "values": "as above"}, {"step": "Al(CH3)2Cl* → Al(CH3)2* + Cl*", "rev-vdW-DF2": [0.02, 0.11, 11.6, 11.8, 11.9], "r²SCAN+rVV10": [0.04, 0.15, 11.2, 11.5, 11.6], "optB88-vdW": [0.05, 0.12, 11.5, 11.7, 11.9], "RPBE": [-0.06, 0.08, 11.8, 12.0, 12.1], "bonds_at_the_saddle": "Al–Cl 3.08 Å", "log10_prefactor": 12.7}, {"step": "Al(CH3)2Cl* → Al(CH3)2Cl(g)", "rev-vdW-DF2": [1.46, 1.46, 3.0, 5.5, 7.3], "r²SCAN+rVV10": [1.62, 1.62, 1.3, 4.1, 6.1], "optB88-vdW": [1.42, 1.42, 3.4, 5.8, 7.6], "RPBE": [0.6, 0.6, 12.1, 13.1, 13.1], "log10_prefactor": 18.3}], "H2*": [{"step": "H2* → H2(g)", "values": "as above"}, {"step": "H2* → 2 H*", "note": "Its top is the highest of several saddles.", "rev-vdW-DF2": [-0.5, 0.49, 5.4, 6.1, 6.6], "r²SCAN+rVV10": [-0.6, 0.51, 5.2, 6.0, 6.5], "optB88-vdW": [-0.48, 0.59, 4.4, 5.3, 5.9], "RPBE": [-0.38, 0.65, 3.7, 4.7, 5.4], "bonds_at_the_saddle": "H–H 1.08 Å", "log10_prefactor": 10.4}, {"step": "H2* + Cl* → HCl* + H*", "note": "Its top is the highest of several saddles.", "rev-vdW-DF2": [1.34, 1.49, -5.1, -2.6, -0.8], "r²SCAN+rVV10": [1.38, 1.57, -6.0, -3.3, -1.4], "optB88-vdW": [1.39, 1.57, -6.0, -3.3, -1.4], "RPBE": [1.29, 1.59, -6.3, -3.5, -1.6], "bonds_at_the_saddle": "H–H 1.24 Å, H–Cl 1.44 Å", "log10_prefactor": 10.5}], "CH3*": [{"step": "CH3* → CH2* + H*", "values": "as above"}, {"step": "CH3* → CH3(g)", "rev-vdW-DF2": [2.19, 2.19, -6.6, -2.8, -0.2], "r²SCAN+rVV10": [2.03, 2.03, -5.0, -1.5, 1.0], "optB88-vdW": [2.19, 2.19, -6.7, -2.8, -0.2], "RPBE": [1.84, 1.84, -3.0, 0.2, 2.4], "log10_prefactor": 16.4}]}, "the_precursor_alone": {"about": "One dose and purge of the precursor on the clean face at 400 °C, in rev-vdW-DF2's simulation.", "gases_given_off_less_taken_up_per_nm2": {"AlCl3(g)": 1.3, "ZrCl4(g)": -1.3, "AlCl(g)": 0.34}, "left_on_each_nm2": {"Cl*": 0.81}, "one_of_its_routes": "17/9 ZrAl3(s) + ZrCl4(g) → 13/9 Zr2Al3(s) + 4/3 AlCl3(g)", "steps": [{"step": "ZrCl4(g) → ZrCl4*", "values": "as above"}, {"step": "ZrCl4* → ZrCl3* + Cl*", "values": "as above"}, {"step": "ZrCl3* → ZrCl2* + Cl*", "values": "as above"}, {"step": "ZrCl2* → ZrCl* + Cl*", "values": "as above"}, {"step": "ZrCl* → Zr* + Cl*", "values": "as above"}, {"step": "Zr* → Zr(s)", "values": "as above"}, {"step": "2/3 ZrAl3(s) → 1/3 Zr2Al3(s) + Al*", "times": "17/6", "reaction_energy_eV": {"rev-vdW-DF2": 0.47, "r²SCAN+rVV10": 0.51, "optB88-vdW": 0.44, "RPBE": 0.42}}, {"step": "2/3 Zr(s) + Al* → 1/3 Zr2Al3(s)", "times": "3/2", "reaction_energy_eV": {"rev-vdW-DF2": -0.89, "r²SCAN+rVV10": -1.02, "optB88-vdW": -0.87, "RPBE": -0.86}}, {"step": "Al* + Cl* → AlCl*", "times": "4/3", "values": "as above"}, {"step": "AlCl* + Cl* → AlCl2*", "times": "4/3", "values": "as above"}, {"step": "AlCl2* + Cl* → AlCl3*", "times": "4/3", "values": "as above"}, {"step": "AlCl3* → AlCl3(g)", "times": "4/3", "values": "as above"}]}, "by_thermodynamics": {"about": "Each reactant's most favourable overall reaction by itself or with the film, whatever its rate, among the calculated solids and this network's gases, by rev-vdW-DF2's free energy at 300 °C.", "ZrCl4": "none", "Al(CH3)2Cl": {"reaction": "6/13 ZrAl3(s) + Al(CH3)2Cl(g) → 0.5128 Al4C3(s) + 1/3 AlCl3(s) + 6/13 ZrC(s) + 3 H2(g)", "electronic energy, and free energy at 200, 300 and 400 °C with each gas at 1 bar, in eV": {"rev-vdW-DF2": [-0.19, -1.27, -1.38, -1.51], "r²SCAN+rVV10": [-0.2, -1.28, -1.39, -1.52], "optB88-vdW": [-0.44, -1.51, -1.63, -1.75], "RPBE": [1.14, 0.07, -0.05, -0.17]}, "agreement": "The functionals agree on the sign at 300 °C, where they differ by up to 1.58 eV, or 142% of its mean size."}, "H2": "none"}, "decomposition_in_the_gas": {"method": "Single points in Gaussian bases in our DFT code, on PBE0-D3(BJ) structures, for the single steps that a search with the learned potential OrbMol-v2 found likeliest. Saddles have transition-state theory's rates, and bonds that break without one a ceiling, from rejoining at every collision. The rates are for 10 Pa of the vapour in 100 Pa of N2, and are forward ones alone, so less is lost where the products rejoin. Surfaces, chains and routes of several steps aren't counted, and can be far faster. Against 5 measured rates of silanes' and aluminium alkyls' eliminations at high pressure, the rates were off by a mean factor of 18.1 in ωB97M-V, 19.8 in PBE0-D3(BJ) and 86.0 in r²SCAN-D4. As free-energy barriers, in ωB97M-V, 8 differences between them of over 0.2 eV (0.68 on average) were 29% off, and 100% had the right sign. So ωB97M-V missed our pass mark (tenfold, with differences under 50% off and 85% right in sign). No transition metal's rate was checked, nor the slowing at low pressure. These rates aren't in the simulation.", "ZrCl4": {"fastest_at_400_°C": "ZrCl4 → ZrCl3 + Cl", "log10 of a ceiling on the calculated channels' forward rate per second at 200, 300 and 400 °C": {"ωB97M-V": [-35.0, -26.0, -19.9], "PBE0-D3(BJ)": [-35.0, -26.1, -19.9], "r²SCAN-D4": [-35.9, -26.8, -20.5], "ωB97M(2)": [-35.0, -26.0, -19.9], "CCSD(T)": [-34.6, -25.7, -19.7]}}, "Al(CH3)2Cl": {"fastest_at_400_°C": "Al(CH3)2Cl → Al(CH3)Cl + CH3", "doubts": ["Some of these results are doubtful; see the notes after them."], "log10 of a ceiling on the calculated channels' forward rate per second at 200, 300 and 400 °C": {"ωB97M-V": [-21.8, -14.8, -9.9], "PBE0-D3(BJ)": [-19.4, -12.7, -8.2], "r²SCAN-D4": [-18.0, -11.5, -7.2], "ωB97M(2)": [-21.3, -14.4, -9.6], "CCSD(T)": [-20.6, -13.8, -9.1]}, "notes_on_the_results": {"doubts": ["The splitting of Al2(CH3)4Cl2 isn't counted as decomposition. In ωB97M-V, 0.942% of the formula units in 10 Pa are single Al(CH3)2Cl at 100 °C, and 100% at 400 °C. The total lacks their reactions with each other, and the oligomers' own channels."]}}, "H2": {"fastest_at_400_°C": "H2 → 2 H", "log10 of a ceiling on the calculated channels' forward rate per second at 200, 300 and 400 °C": {"ωB97M-V": [-39.8, -31.6, -25.8], "PBE0-D3(BJ)": [-38.0, -30.1, -24.5], "r²SCAN-D4": [-39.4, -31.3, -25.6], "ωB97M(2)": [-39.8, -31.6, -25.8], "CCSD(T)": [-40.2, -31.9, -26.1]}}}}, "simulated_growth": {"about": "Simulated every 25 °C. Growth is the metal's atoms a nm² in the last cycle, and counts from 0.15. It's unlimited, as in chemical vapour deposition, if it's over 30 or if a dose of the precursor by itself still deposits over a quarter as much after 200 to 1,900 s of it, on the shared steps, which lack any traps or routes that this cycle's add. That deposit may then still be changing, by tenfold or more. What one reactant deposits otherwise is named at about that share, and etching is a net loss of the metal. Such rates assume an endless supply of gas. Self-limited growth needn't be saturated, since the cycle may clear the residues that stop a reactant by itself. A window is where growth is self-limited, the metal's share of the deposit is within 9 at.% of the film's, the precursor doesn't go on depositing with its residues, and no foreign solid is named. One is named only if it's favoured at the end of every dose (in unlimited growth, of the precursor's), among the elements and the incomplete set of compounds, nearly all binary, that were calculated. The face also has to hold over one atom a nm² of each of its foreign elements, even if only in whole ligands, so a solid may be favoured within a window too. Of several, the one that gains most for each of its atoms is named, though another may be more stable. All four functionals put every checked deposition from a halide, a carbonyl or RuO4 too far uphill, by about half of its enthalpy's mean size, so a lack of growth, or etching, may be false even where they agree.", "doubt": "No calculated solid limits how fast AlHCl2 can leave, so that volatility is assumed. In rev-vdW-DF2 at 375 to 400 °C a dose converts or removes nearly all of the main solid in the one layer within reach, so with a deeper reach it might go on.", "rev-vdW-DF2": {"outcomes": {"50 °C": "no growth of ZrAl3", "75 to 150 °C": "no growth of ZrAl3, with solid ZrC favoured", "175 °C": "no growth of ZrAl3, with solid C favoured", "200 to 300 °C": "no growth of ZrAl3, with solid ZrC favoured", "325 to 350 °C": "self-limited growth, with solid ZrC favoured", "375 to 425 °C": "self-limited growth, with solid ZrC favoured; a dose converts or removes nearly all of the main solid within reach, so the amounts may depend on that assumed depth", "450 to 525 °C": "self-limited growth; a dose converts or removes nearly all of the main solid within reach, so the amounts may depend on that assumed depth", "550 to 650 °C": "etching; a dose converts or removes nearly all of the main solid within reach, so the amounts may depend on that assumed depth"}, "°C": [100, 150, 200, 250, 300, 350, 400], "Zr in a cycle": [0, 0, 0, 0, 0.089, 0.55, 1.2], "Al in a cycle": [0, 0, -0.014, 0.0073, 0.27, 1.6, 3.5], "Zr from the precursor alone": [0, 0, 0, 0, 0, 0, 0], "where_the_film_loses_almost_only_Al,_which_can't_last": "200 °C", "at_300_°C_where_the_cycles_give_no_growth": {"left_on_each_nm2": {"C2H2*": 3.4, "C*": 0.85, "C2*": 0.77, "AlCl3*": 0.7}, "most_limiting_step": "CH3* → CH2* + H*, in the dose and purge of Al(CH3)2Cl. Its barrier on the bare face is 1.27 eV. Made ten times faster both ways, it raises the growth a few cycles later from 0.089 to 0.26, the most of 25 tried that pile up no residue. Over the last 20 of 200 more cycles the mean growth is 0.26 with that haste, and 0.089 without."}}, "r²SCAN+rVV10": {"outcomes": {"50 to 75 °C": "no growth of ZrAl3", "100 to 175 °C": "no growth of ZrAl3, with solid ZrC favoured", "200 to 275 °C": "no growth of ZrAl3, with solid C favoured", "300 to 375 °C": "growth, with solid C favoured; the co-reactant by itself, from the clean face, goes on depositing its own metal", "400 °C": "growth, off the film's composition, with solid C favoured; a dose converts or removes nearly all of the main solid within reach, so the amounts may depend on that assumed depth; the co-reactant by itself, from the clean face, goes on depositing its own metal", "425 to 500 °C": "the cycles deposit an excess of the co-reactant's metal, off the film's composition, with solid C favoured; a dose converts or removes nearly all of the main solid within reach, so the amounts may depend on that assumed depth; the co-reactant by itself, from the clean face, goes on depositing its own metal", "525 to 650 °C": "the cycles deposit an excess of the co-reactant's metal, off the film's composition; a dose converts or removes nearly all of the main solid within reach, so the amounts may depend on that assumed depth; the co-reactant by itself, from the clean face, goes on depositing its own metal"}, "°C": [100, 150, 200, 250, 300, 350, 400], "Zr in a cycle": [0, 0, 0, 0.009, 0.17, 1.5, 4.4], "Al in a cycle": [0, 0, 0, 0.027, 0.52, 4.6, 35], "Zr from the precursor alone": [0, 0, 0, 0, 0, 0, 0], "atoms from Al(CH3)2Cl alone, in one dose after a long exposure of the clean face": [0, 0, 0, 0, 0.37, 3.9, 35], "at_275_°C_where_the_cycles_give_no_growth": {"left_on_each_nm2": {"C2H2*": 6.5, "Al*": 1.3, "AlCl3*": 1.1, "AlCl2*": 0.27}, "most_limiting_step": "CH3* → CH3(g), in the dose and purge of Al(CH3)2Cl. Its barrier on the bare face is 2.03 eV. Made ten times faster both ways, it raises the growth a few cycles later from 0.042 to 0.24, the most of 19 tried that pile up no residue. Over the last 20 of 200 more cycles the mean growth is 0.26 with that haste, and 0.042 without."}}, "optB88-vdW": {"outcomes": {"50 °C": "no growth of ZrAl3", "75 to 275 °C": "no growth of ZrAl3, with solid ZrC favoured", "300 to 375 °C": "etching, with solid ZrC favoured", "400 to 425 °C": "etching, with solid ZrC favoured; a dose converts or removes nearly all of the main solid within reach, so the amounts may depend on that assumed depth", "450 to 550 °C": "etching, with solid C favoured; a dose converts or removes nearly all of the main solid within reach, so the amounts may depend on that assumed depth", "575 to 650 °C": "etching; a dose converts or removes nearly all of the main solid within reach, so the amounts may depend on that assumed depth"}, "°C": [100, 150, 200, 250, 300, 350, 400], "Zr in a cycle": [0, 0, 0, -0.076, -0.17, -0.28, -1.4], "Al in a cycle": [0, -0.0079, -0.052, -0.23, -0.52, -0.85, -4.4], "Zr from the precursor alone": [0, 0, 0, -0.0052, 0, 0, 0], "still_changing_in_the_last_cycle": "200 °C", "where_the_film_loses_almost_only_Al,_which_can't_last": "125 to 175 °C", "at_275_°C_where_the_cycles_give_no_growth": {"left_on_each_nm2": {"CH2*": 3.0, "C2H2*": 2.2, "C*": 2.1, "AlCl3*": 1.2}}}, "RPBE": {"outcomes": {"50 to 300 °C": "no growth of ZrAl3", "350 to 500 °C": "self-limited growth; a dose converts or removes nearly all of the main solid within reach, so the amounts may depend on that assumed depth", "525 to 650 °C": "etching; a dose converts or removes nearly all of the main solid within reach, so the amounts may depend on that assumed depth"}, "°C": [100, 150, 200, 250, 300, 350, 400], "Zr in a cycle": [0, 0, 0, -0.028, -0.0085, 0.87, 1.3], "Al in a cycle": [0, -0.0056, -0.044, -0.085, -0.026, 2.6, 3.8], "Zr from the precursor alone": [0, 0, 0, 0, 0, -0.0077, "etches all within reach"], "where_the_film_loses_almost_only_Al,_which_can't_last": "125 to 200 °C", "at_300_°C_where_the_cycles_give_no_growth": {"left_on_each_nm2": {"Cl*": 0.37, "CH*": 0.08}, "most_limiting_step": "CH3* → CH3(g), in the dose and purge of Al(CH3)2Cl. Its barrier on the bare face is 1.84 eV. Made ten times faster both ways, it raises the growth a few cycles later from -0.0085 to 1.4, the most of 27 tried that pile up no residue. Over the last 20 of 200 more cycles the mean growth is 1.4 with that haste, and -0.0085 without."}}, "rev-vdW-DF2, if every adsorbate crowds every other": {"50 to 175 °C": "no growth of ZrAl3", "200 to 275 °C": "no growth of ZrAl3, with solid ZrC favoured", "300 to 325 °C": "etching, with solid ZrC favoured", "350 to 425 °C": "etching, with solid ZrC favoured; a dose converts or removes nearly all of the main solid within reach, so the amounts may depend on that assumed depth", "450 to 650 °C": "etching; a dose converts or removes nearly all of the main solid within reach, so the amounts may depend on that assumed depth"}, "rev-vdW-DF2, if a metal atom can join or leave the film with one halogen, as at a kink": {"50 °C": "no growth of ZrAl3, with solid ZrH2 favoured", "75 to 150 °C": "no growth of ZrAl3, with solid ZrC favoured", "175 to 200 °C": "no growth of ZrAl3, with solid ZrC favoured; a dose converts or removes nearly all of the main solid within reach, so the amounts may depend on that assumed depth", "225 to 275 °C": "no growth of ZrAl3, with solid C favoured; a dose converts or removes nearly all of the main solid within reach, so the amounts may depend on that assumed depth", "300 °C": "no growth of ZrAl3, with solid ZrC favoured; a dose converts or removes nearly all of the main solid within reach, so the amounts may depend on that assumed depth", "325 to 400 °C": "etching, with solid ZrC favoured; a dose converts or removes nearly all of the main solid within reach, so the amounts may depend on that assumed depth", "425 °C": "etching, with solid C favoured; a dose converts or removes nearly all of the main solid within reach, so the amounts may depend on that assumed depth", "450 to 650 °C": "etching; a dose converts or removes nearly all of the main solid within reach, so the amounts may depend on that assumed depth"}}, "one_simulated_cycle": {"about": "Cycle 4 of rev-vdW-DF2's simulation at 375 °C, on each nm². Only the largest amounts are given.", "doses": [{"dose": "ZrCl4", "gases_given_off_less_taken_up": {"AlCl3(g)": 1.1, "ZrCl4(g)": -0.96, "AlCl(g)": 0.21, "H2(g)": 0.047, "C2H2(g)": 0.025}, "left_after_its_purge": {"C2*": 2.2, "C*": 2.0, "Cl*": 0.56}, "change_in_solids": {"ZrAl2(s)": 3.8, "ZrAl3(s)": -3.0, "Zr2Al3(s)": 0.064}}, {"dose": "Al(CH3)2Cl", "gases_given_off_less_taken_up": {"Al(CH3)2Cl(g)": -1900000, "Al(CH3)3(g)": 940000, "Al(CH3)Cl2(g)": 930000, "[Al(CH3)2Cl]2(g)": -1100, "AlCl3(g)": 970, "H2(g)": 130, "C2H2(g)": 78}, "left_after_its_purge": {"C2*": 3.8, "C*": 2.5, "Al*": 0.23, "Cl*": 0.14}, "change_in_solids": {"ZrAl3(s)": 3.9, "ZrAl2(s)": -3.8, "Zr2Al3(s)": -0.065}}, {"dose": "H2", "gases_given_off_less_taken_up": {"H2(g)": -3.0, "C2H4(g)": 1.2, "C2H2(g)": 0.59, "AlCl(g)": 0.072, "CH4(g)": 0.025, "Al(CH3)Cl2(g)": 0.0097}, "left_after_its_purge": {"C*": 2.1, "C2*": 2.1, "Al*": 0.18, "CH*": 0.12, "Cl*": 0.052}, "change_in_solids": {"ZrAl3(s)": -0.033, "ZrAl2(s)": 0.028}}]}, "simulated_window_up_to_400_°C": {"rev-vdW-DF2": "none", "r²SCAN+rVV10": "none", "optB88-vdW": "none", "RPBE": "325 to 400 °C", "agreement": "The functionals disagree on whether there is one.", "rev-vdW-DF2, if every adsorbate crowds every other": "none", "rev-vdW-DF2, if a metal atom can join or leave the film with one halogen, as at a kink": "none", "self-limited growth, without the window's other conditions": {"rev-vdW-DF2": "325 to 400 °C", "r²SCAN+rVV10": "none", "optB88-vdW": "none", "RPBE": "325 to 400 °C"}}}